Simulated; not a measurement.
{"material": "amorphous SiO₂/largely crystalline HfO₂ with an oxide layer of 75% Ti and 25% In", "family": "dipole layers between amorphous silica and largely crystalline hafnia", "design": {"dopant": "In", "codopant": "Ti", "share": 75}, "added_cations_1e14_per_cm2": {"In": 1.81, "Ti": 5.44}, "method": "Learned potentials made this structure. NEP89 quenched the two films, and PET-MAD relaxed them, and then, with every mass set to 25 u, melted the middle of the stack at 5000 K, held it at 3200 K for 4.5 ps, cooled it to 1400 K in 9 ps and then to 100 K, and relaxed it. r²SCAN at 500 eV (PAW, Γ point, dipole correction) then relaxed it for up to 12 steps, towards 0.12 eV/Å. Atoms tagged 0 stayed where the potentials put them, and those tagged 2 moved as one body. The undoped stacks' and crystalline oxides' values were calculated beforehand in the DFT code, with the same PAW files. A threshold shift is the vacuum step of a blank, which is the same stack with a layer of HfO₂, less this stack's.", "check_against_measurements": "This method missed its check: for six elements, differences between mean shifts were 0.32 V off, where 0.25 was allowed and predicting no change gives 0.44. That supports a large change's direction, and not its size. The other quantities are unchecked. No measured shift was compared for In. Measured with Ti alone, in other stacks: about +0.25 V for 1 nm of its oxide (Maeng et al., Applied Physics Letters 96, 082905, 2010).", "limits": "There is no silicon channel, gate metal or fixed charge, and the layer was put at the interface by hand. The potentials have no explicit long-range electrostatics. PET-MAD's energies favour large dipoles more than r²SCAN's do, so it probably exaggerates differences between layers. The slab's free faces can set its gap. The melt's height is fixed by an assumed volume for each oxide, which the added thickness mostly repeats.", "note": "This is one small glass. Its step scatters from glass to glass by 0.6 to 1.2 V, depending on the layer, so only the mean of many is a prediction. A state's shares are as the DFT code divides it among the atoms, and another division would give other shares.", "zero_of_the_shifts": "The blank only adds HfO₂ to HfO₂, which should shift nothing, yet its vacuum step lies 0.26 ± 0.05 V from that of the stack with no layer, for an unknown cause. So the zero of these shifts is unsure by about that much, and those from the blank were mostly more negative than the measured ones. This layer's mean shift is negative from the blank and positive from the stack with no layer, so the calculation doesn't show which way it moves a threshold.", "threshold_shift_of_all_cells_V": {"mean": -0.133, "standard_error": 0.06, "cells": 127, "mean_from_the_stack_with_no_layer": 0.128}, "r2SCAN": {"vacuum_step_hafnia_less_silica_eV": -0.38, "slab_gap_eV": 2.499, "highest_filled_state_shares": {"Si": 0.0, "O": 0.95, "Hf": 0.05, "In": 0.0, "Ti": 0.0}, "lowest_empty_state_shares": {"Si": 0.05, "O": 0.44, "Hf": 0.0, "In": 0.31, "Ti": 0.19}, "threshold_shift_V": -0.471, "largest_force_left_eV_per_angstrom": 0.102, "dopants": {"In": {"effective_coordination_number": 4.13, "oxygen_bond_angstrom": 2.118, "share_of_its_oxygens_on_Si": 1.0, "share_of_its_oxygens_on_Hf": 0.0}, "Ti": {"effective_coordination_number": 4.8, "oxygen_bond_angstrom": 1.903, "share_of_its_oxygens_on_Si": 0.21, "share_of_its_oxygens_on_Hf": 0.82}}, "Si_O_Si_bridges": 39, "oxygens_on_one_Si": 18, "O_O_bonds": 0}, "structure_from_the_learned_potentials": {"cell_angstrom": [10.5, 10.5, 29.0], "elements": "Si O Si O O O O O O Si O O O O Si Si O Si O Si O O O O Si O Si Si O O Si O O Si Si Si O O O Si O Si O O O Si Si Si Si O O O O O O O O O O O Si Si O O Si O O Si O O O O O O O Hf Hf O O Hf O O O Hf O O Hf O Hf O O Hf O Hf O O Hf Hf O O Hf O O Hf O O O O Hf Hf Hf O O O O O Hf O Hf O O O O O O O O Hf Hf O O O Hf Hf Hf O O O O O O Hf Hf O O O In O O Ti O O Ti O Ti O O O Ti Ti O O O Ti In O O", "tags": "00010100001101010001111001111001111101100101001000011001000111011110001111212111112121212121211111221211212122221112212222211211122122121222122211111111111111111111111", "positions_angstrom": [[9.522, 5.212, 6.431], [1.116, 10.161, 7.642], [8.882, 2.516, 6.424], [3.114, 9.752, 11.685], [2.77, 6.05, 5.598], [4.487, 10.368, 16.189], [8.828, 3.955, 5.647], [6.67, 3.954, 8.997], [2.35, 8.626, 5.716], [1.227, 9.735, 6.052], [9.79, 6.934, 10.367], [6.46, 0.427, 12.628], [7.623, 1.512, 6.157], [4.281, 8.401, 10.027], [9.323, 7.994, 6.371], [3.34, 4.453, 9.177], [2.025, 3.406, 5.336], [4.542, 7.228, 8.882], [2.175, 1.933, 7.387], [3.7, 9.542, 15.054], [8.177, 0.904, 10.614], [0.878, 1.794, 9.641], [0.188, 4.27, 18.28], [5.944, 7.46, 8.063], [6.15, 8.318, 6.683], [2.789, 8.366, 15.591], [5.27, 7.309, 13.982], [10.415, 8.078, 9.436], [2.866, 0.114, 9.321], [8.635, 5.38, 7.799], [1.447, 2.0, 5.93], [7.304, 8.896, 10.425], [5.973, 2.248, 10.893], [2.812, 9.232, 10.157], [7.171, 1.543, 11.721], [1.349, 2.877, 10.793], [1.71, 0.561, 5.209], [4.201, 3.122, 9.372], [6.534, 5.922, 18.4], [3.375, 7.465, 6.167], [9.518, 6.581, 5.588], [0.003, 9.115, 13.4], [7.717, 8.217, 6.263], [4.231, 5.787, 9.558], [3.365, 7.484, 7.792], [2.111, 4.739, 6.312], [9.088, 3.839, 11.794], [8.258, 4.146, 8.774], [6.875, 0.624, 7.323], [3.033, 4.495, 7.608], [9.944, 7.774, 7.877], [4.613, 8.85, 13.824], [2.362, 2.105, 11.815], [5.924, 9.937, 6.775], [8.842, 2.826, 8.022], [9.811, 9.529, 9.849], [4.935, 7.755, 5.712], [0.576, 4.932, 6.811], [10.242, 9.147, 5.682], [1.545, 8.293, 9.791], [8.291, 10.046, 9.759], [5.733, 2.7, 9.381], [5.98, 1.523, 8.316], [8.05, 2.741, 12.394], [7.039, 8.058, 16.514], [0.09, 3.276, 11.697], [8.749, 4.347, 10.297], [1.67, 0.915, 8.539], [10.326, 1.927, 6.052], [8.086, 10.448, 8.168], [2.029, 4.2, 10.108], [8.096, 9.324, 16.399], [0.494, 0.026, 12.665], [1.415, 6.45, 20.047], [1.455, 4.676, 23.787], [9.857, 8.172, 16.41], [8.46, 6.121, 22.257], [1.734, 1.228, 19.834], [6.645, 0.938, 18.09], [8.458, 0.067, 18.31], [1.487, 0.878, 16.934], [5.028, 8.936, 19.864], [6.703, 2.285, 21.781], [4.953, 10.313, 18.315], [1.448, 2.232, 23.724], [3.368, 6.664, 18.285], [3.204, 3.528, 23.363], [7.928, 3.639, 18.791], [6.705, 3.535, 23.367], [1.355, 9.013, 20.0], [4.958, 9.926, 23.783], [3.391, 2.518, 19.667], [10.202, 7.528, 21.766], [3.181, 7.951, 19.756], [9.312, 4.508, 16.202], [6.086, 8.528, 17.727], [3.336, 4.482, 15.39], [1.8, 6.957, 14.547], [6.708, 10.255, 21.97], [8.461, 9.933, 23.781], [6.78, 2.35, 19.649], [3.208, 4.999, 21.971], [2.809, 4.28, 18.952], [10.19, 7.886, 19.71], [10.204, 10.254, 21.96], [4.892, 6.417, 20.222], [3.203, 2.278, 21.775], [9.005, 8.697, 13.006], [4.958, 0.869, 22.261], [10.208, 8.782, 23.349], [1.456, 0.866, 22.248], [10.196, 2.282, 21.77], [3.05, 9.537, 18.324], [10.358, 6.685, 15.064], [8.31, 1.006, 20.103], [8.456, 2.24, 23.733], [4.958, 6.117, 22.26], [2.134, 3.179, 16.429], [3.209, 8.78, 23.353], [6.718, 7.533, 21.775], [3.211, 7.526, 21.771], [3.21, 10.251, 21.963], [4.952, 4.678, 23.791], [4.062, 6.242, 14.177], [4.94, 1.101, 20.107], [1.457, 7.485, 23.719], [4.66, 4.773, 16.806], [0.11, 2.841, 16.744], [8.717, 5.272, 18.098], [8.467, 7.489, 23.732], [6.707, 5.006, 21.978], [8.298, 8.804, 19.468], [8.456, 0.873, 22.255], [1.457, 6.112, 22.253], [6.621, 7.535, 19.647], [4.951, 2.235, 23.737], [5.168, 3.663, 19.566], [4.963, 7.486, 23.73], [8.457, 4.683, 23.788], [10.206, 4.999, 21.967], [8.595, 6.335, 20.002], [6.713, 8.783, 23.359], [10.203, 3.529, 23.359], [1.459, 9.926, 23.774], [10.494, 3.014, 14.7], [8.186, 6.943, 16.815], [5.7, 9.246, 11.792], [9.455, 1.48, 17.472], [10.45, 6.842, 17.965], [10.19, 4.745, 14.497], [3.9, 1.653, 17.883], [0.12, 9.332, 15.003], [3.176, 1.607, 16.166], [4.052, 2.663, 14.986], [1.471, 10.436, 18.539], [6.182, 7.294, 12.585], [9.073, 5.131, 12.83], [10.328, 9.435, 18.044], [4.749, 5.254, 18.542], [2.188, 0.531, 12.668], [1.997, 5.773, 16.431], [1.157, 8.025, 13.0], [6.24, 7.476, 15.252], [1.62, 5.546, 18.27], [8.432, 7.165, 11.857], [1.587, 5.006, 14.034], [2.855, 0.303, 14.383]]}, "structure_after_r2SCAN": {"cell_angstrom": [10.5, 10.5, 29.0], "elements": "Si O Si O O O O O O Si O O O O Si Si O Si O Si O O O O Si O Si Si O O Si O O Si Si Si O O O Si O Si O O O Si Si Si Si O O O O O O O O O O O Si Si O O Si O O Si O O O O O O O Hf Hf O O Hf O O O Hf O O Hf O Hf O O Hf O Hf O O Hf Hf O O Hf O O Hf O O O O Hf Hf Hf O O O O O Hf O Hf O O O O O O O O Hf Hf O O O Hf Hf Hf O O O O O O Hf Hf O O O In O O Ti O O Ti O Ti O O O Ti Ti O O O Ti In O O", "tags": "00010100001101010001111001111001111101100101001000011001000111011110001111212111112121212121211111221211212122221112212222211211122122121222122211111111111111111111111", "positions_angstrom": [[9.522, 5.212, 6.431], [1.116, 10.161, 7.642], [8.882, 2.516, 6.424], [3.321, 9.847, 11.642], [2.77, 6.05, 5.598], [4.913, 10.322, 16.036], [8.828, 3.955, 5.647], [6.67, 3.954, 8.997], [2.35, 8.626, 5.716], [1.227, 9.735, 6.052], [9.882, 6.968, 10.352], [6.605, 0.433, 12.624], [7.623, 1.512, 6.157], [4.328, 8.41, 10.0], [9.323, 7.994, 6.371], [3.351, 4.456, 9.174], [2.025, 3.406, 5.336], [4.542, 7.228, 8.882], [2.175, 1.933, 7.387], [4.05, 9.515, 14.952], [8.266, 0.979, 10.582], [0.904, 1.796, 9.645], [0.632, 4.261, 18.143], [5.944, 7.46, 8.063], [6.15, 8.318, 6.683], [3.15, 8.328, 15.473], [5.637, 7.274, 13.892], [10.476, 8.121, 9.422], [2.901, 0.135, 9.286], [8.635, 5.38, 7.799], [1.447, 2.0, 5.93], [7.375, 8.967, 10.383], [6.018, 2.226, 10.892], [2.886, 9.273, 10.158], [7.256, 1.573, 11.716], [1.406, 2.884, 10.775], [1.71, 0.561, 5.209], [4.213, 3.131, 9.381], [6.997, 5.918, 18.253], [3.375, 7.465, 6.167], [9.518, 6.581, 5.588], [0.348, 9.082, 13.291], [7.717, 8.217, 6.263], [4.241, 5.789, 9.556], [3.365, 7.484, 7.792], [2.111, 4.739, 6.312], [9.164, 3.848, 11.777], [8.258, 4.146, 8.774], [6.875, 0.624, 7.323], [3.033, 4.495, 7.608], [9.944, 7.774, 7.877], [4.93, 8.796, 13.702], [2.505, 2.187, 11.747], [5.924, 9.937, 6.775], [8.842, 2.826, 8.022], [9.883, 9.583, 9.807], [4.935, 7.755, 5.712], [0.576, 4.932, 6.811], [10.242, 9.147, 5.682], [1.608, 8.346, 9.791], [8.362, 10.103, 9.749], [5.743, 2.695, 9.391], [5.98, 1.523, 8.316], [8.094, 2.796, 12.39], [7.485, 8.059, 16.367], [0.142, 3.233, 11.685], [8.793, 4.352, 10.283], [1.67, 0.915, 8.539], [10.326, 1.927, 6.052], [8.086, 10.448, 8.168], [2.023, 4.225, 10.075], [8.548, 9.311, 16.228], [0.779, 0.022, 12.561], [1.894, 6.446, 19.882], [1.944, 4.67, 23.629], [10.3, 8.156, 16.288], [8.949, 6.115, 22.099], [2.225, 1.216, 19.676], [7.113, 0.928, 17.937], [8.922, 0.064, 18.161], [1.955, 0.855, 16.798], [5.508, 8.938, 19.726], [7.192, 2.28, 21.623], [5.425, 10.306, 18.174], [1.937, 2.227, 23.566], [3.832, 6.648, 18.121], [3.693, 3.523, 23.205], [8.386, 3.618, 18.624], [7.194, 3.53, 23.21], [1.835, 9.006, 19.853], [5.447, 9.921, 23.626], [3.874, 2.523, 19.524], [10.691, 7.522, 21.608], [3.667, 7.932, 19.603], [9.768, 4.495, 16.07], [6.552, 8.533, 17.587], [3.76, 4.452, 15.261], [2.19, 6.916, 14.38], [7.197, 10.249, 21.812], [8.95, 9.927, 23.624], [7.249, 2.332, 19.5], [3.697, 4.994, 21.814], [3.27, 4.269, 18.807], [10.664, 7.881, 19.567], [10.693, 10.249, 21.802], [5.359, 6.413, 20.053], [3.692, 2.272, 21.618], [9.332, 8.687, 12.951], [5.447, 0.864, 22.104], [10.697, 8.776, 23.192], [1.945, 0.861, 22.091], [10.686, 2.276, 21.612], [3.529, 9.513, 18.18], [10.769, 6.665, 14.924], [8.798, 1.007, 19.929], [8.945, 2.234, 23.575], [5.447, 6.112, 22.102], [2.585, 3.169, 16.346], [3.698, 8.775, 23.196], [7.207, 7.528, 21.617], [3.7, 7.521, 21.613], [3.699, 10.245, 21.805], [5.441, 4.673, 23.634], [4.441, 6.205, 14.059], [5.421, 1.098, 19.949], [1.946, 7.479, 23.561], [5.111, 4.756, 16.632], [0.56, 2.838, 16.622], [9.151, 5.266, 17.973], [8.956, 7.484, 23.574], [7.196, 5.0, 21.82], [8.77, 8.787, 19.314], [8.945, 0.868, 22.097], [1.946, 6.107, 22.095], [7.089, 7.538, 19.5], [5.44, 2.23, 23.579], [5.639, 3.653, 19.384], [5.452, 7.48, 23.572], [8.946, 4.678, 23.63], [10.696, 4.994, 21.81], [9.081, 6.32, 19.841], [7.202, 8.777, 23.202], [10.692, 3.524, 23.201], [1.948, 9.921, 23.616], [10.938, 2.976, 14.575], [8.621, 6.93, 16.656], [5.844, 9.271, 11.746], [9.904, 1.467, 17.29], [10.914, 6.835, 17.816], [10.582, 4.71, 14.376], [4.375, 1.646, 17.734], [0.55, 9.313, 14.879], [3.599, 1.591, 16.046], [4.398, 2.634, 14.778], [1.95, 10.407, 18.416], [6.51, 7.264, 12.488], [9.268, 5.13, 12.805], [10.793, 9.433, 17.907], [5.211, 5.244, 18.378], [2.429, 0.627, 12.651], [2.404, 5.75, 16.267], [1.5, 8.007, 12.851], [6.631, 7.486, 15.129], [2.072, 5.535, 18.119], [8.627, 7.119, 11.926], [1.975, 4.978, 13.87], [3.202, 0.277, 14.299]]}, "run_times": ["melt and quench of 2 cells with the learned potential PET-MAD, 64 runs (167 atoms): 2,274 to 6,223 s each on 4 vCPUs (AMD EPYC, Intel Xeon).", "r²SCAN relaxation, 128 runs (167 atoms): 106 to 886 s each on 16 vCPUs (AMD EPYC, Intel Xeon).", "HSE06 single point, 4 runs (167 atoms): 436 to 831 s each on 16 vCPUs (AMD EPYC, Intel Xeon)."]}